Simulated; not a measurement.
{"formula": "Hf3Fe4Ge4", "space_group": "Immm", "property": "Bader charges", "method": {"name": "r²SCAN, with Bader's analysis of the density", "program": "our DFT code", "known_error": "In our tests on over 100 crystals, our DFT code's and VASP's mean charges of an element differed by 0.01 e in the median, and by about 0.3 e at most, in perchlorates, where our DFT code's match a calculation with all the electrons."}, "notes": ["Sites are numbered by element in the order of the structure's list, and are given only where an element's atoms differ by 0.05 e or more.", "A Bader charge is not an oxidation state: in a salt it's usually smaller, and in an alloy it also counts how the atoms share the space.", "Our own script averages the atoms' charges, and gives any maximum of the density on a bond between two like atoms of a non-metal or metalloid to those atoms.", "Electrons between the atoms, as in an electride, count as an atom's unless the density has a maximum there.", "The values leave out spin–orbit coupling.", "The remaining notes are on the crystal's structure and ground state.", "r²SCAN puts the magnetic metals Cr, Fe and Co too low in energy beside many of their compounds, so one that has been made can seem unstable, most of all where that element is among its competing phases.", "r²SCAN can give a metal moments that are too large, or that the real one lacks, and can choose the wrong order."], "structure": {"cell": {"a": 3.692, "b": 6.982, "c": 13.149}, "sites": [["Hf", "2a", 0, 0, 0], ["Hf", "4j", 0.5, 0, 0.3773], ["Fe", "8l", 0, 0.2949, 0.3234], ["Ge", "4h", 0, 0.1992, 0.5], ["Ge", "4i", 0, 0, 0.2172]], "relaxed_in": "r²SCAN", "starting_structure": "a calculated one from the Alexandria database"}, "values": {"mean_charges_e": {"Hf": 1.57, "Fe": -0.06, "Ge": -1.12}, "charges_of_unlike_sites_e": {"Hf1": 1.63, "Hf2": 1.54, "Ge1": -1.3, "Ge2": -0.93}, "mean_basin_volumes_Å3": {"Hf": 14.1, "Fe": 13.1, "Ge": 18.7}}, "ground_state": {"method": "r²SCAN", "program": "our DFT code", "energy_above_hull_meV_per_atom": 57, "magnetic_order": "antiferromagnetic"}, "run_times": {"this_property": ["Our DFT code, r²SCAN single point with Bader charges (11 atoms, 540 k-points, spin-polarised): 64 s on 16 vCPUs (AMD EPYC)."]}}